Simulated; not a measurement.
{"material": "amorphous Ta₆₄Ti₃₆ oxide", "family": "optical oxide films and glasses", "design": {"base": "Ti", "second": "Ta", "second_percent": 64, "third": null, "third_percent": 0, "fourth": null, "fourth_percent": 0}, "nominal_atomic_percent": {"O": 69.88, "Ta": 19.28, "Ti": 10.84}, "method": "One cell of this glass, which learned potentials quenched from the melt and DFT then relaxed. One cell's values scatter about the glass's. Springs kept the hot anions from pairing. So fast a quench leaves more disorder than a real glass has, and the composition may really crystallise or unmix. VASP then calculated the cells in r²SCAN+rVV10 at one k-point, without spin. A cell counts as relaxed if no force is over 0.15 eV/Å. A learned potential proposes how the ions follow a strain or a field, and directions in which it slides are pinned. That can leave one cell's modulus a fifth too high. The moduli are Voigt's averages, an upper bound. Neighbours are counted within 1.32 times the cation's usual distance to its three nearest anions, and their means are over the cations. The mean bond length averages each kind of bond's median. The formation energy is from the elements' crystals and molecules, whose runs had their own cutoff and k-meshes, with no correction. The electrons' responses are plain r²SCAN's. The spectrum is of independent electrons on a finer mesh, with the empty bands raised by HSE06's shift. Tauc's line is fitted where α is 30,000 to 200,000 per cm, and no gap is given where it ends well below the cells' lowest transitions. The index is at 633 nm, from ε∞ in a finite field, with that spectrum's dispersion.", "check_against_measurements": {"summary": "Against measurements on dense films and bulk glasses of oxides and oxynitrides, this method's mean error, and its root-mean-square error in a change, were: density 1% low and 5% (45 cases); Young's modulus 18% low and 21% (29 cases); index 1% high and 3% (34 cases); dielectric constant κ 3% low and 37% (76 cases); Tauc gap 13% low and 23% (31 cases, and 1 with no value). Over amorphous materials of all sorts, they were 1% high and 2% for 50 bond lengths, and 1% high and 13% for 53 coordination numbers. No formation energy or thermal conductivity was compared.", "properties": {"density": {"bar": "met", "least_change_taken_as_resolved": "12%"}, "Young's modulus": {"bar": "missed, with an error in a change of 21% (23% among films), against a bar of 11% and 64% for predicting no change", "least_change_taken_as_resolved": "26%"}, "refractive index": {"bar": "missed, with an error in a change of 4.1% among films, against a bar of 3.5% and 19% for predicting no change", "least_change_taken_as_resolved": "7%"}, "dielectric constant κ": {"bar": "missed, with an error in a change of 37% (45% among films), against a bar of 15% and 90% for predicting no change", "least_change_taken_as_resolved": "57%"}, "Tauc gap": {"bar": "missed, with an error in a change of 23%, against a bar of 9% and 39% for predicting no change", "least_change_taken_as_resolved": "26%"}, "mean bond length": {"bar": "missed, with an error in a change of 2.7% among films, against a bar of 2% and 22% for predicting no change", "least_change_taken_as_resolved": "4%"}, "mean coordination number": {"bar": "missed, with an error in a change of 13% (15% among films), against a bar of 10% and 69% for predicting no change", "least_change_taken_as_resolved": "17%"}}}, "atoms_in_the_cell": {"O": 72, "Ta": 20, "Ti": 11}, "density_g_per_cm3": 6.612, "youngs_modulus_gpa": 108.978, "mean_coordination": 5.71, "mean_bond_length_angstrom": 1.951, "formation_energy_ev_per_atom": -3.107, "static_dielectric_constant": 22.628, "refractive_index": 2.219, "tauc_gap_ev": 4.203, "bulk_modulus_gpa": 95.466, "shear_modulus_gpa": 41.603, "electronic_dielectric_constant": 4.689, "hse06_gap_between_levels_at_gamma_ev": 4.243, "failures": [], "structure_from_the_learned_potential": {"cubic_cell_side_angstrom": 11.037, "positions_angstrom": {"O": [[3.972, 6.894, 4.157], [7.028, 6.378, 10.495], [0.102, 3.415, 4.184], [0.844, 0.15, 8.868], [2.511, 8.796, 10.536], [2.481, 2.499, 4.741], [7.684, 2.102, 2.026], [9.759, 4.268, 7.023], [6.883, 0.195, 6.832], [6.43, 6.182, 4.066], [2.781, 3.983, 9.277], [8.358, 3.34, 4.832], [9.594, 6.867, 9.966], [2.648, 8.914, 5.29], [7.598, 2.465, 7.567], [10.512, 4.663, 0.202], [5.975, 1.513, 9.647], [1.135, 0.089, 0.286], [0.046, 8.739, 9.603], [7.234, 7.774, 8.031], [8.077, 8.503, 0.283], [4.039, 6.077, 10.127], [0.306, 2.618, 9.785], [6.117, 4.01, 3.071], [9.441, 10.848, 2.633], [1.233, 8.097, 7.17], [4.374, 8.562, 1.754], [3.449, 4.249, 3.263], [0.528, 2.194, 6.861], [5.42, 4.347, 8.912], [4.91, 6.041, 1.394], [7.268, 10.165, 9.35], [3.264, 10.606, 3.099], [10.281, 9.819, 6.442], [2.103, 8.22, 2.832], [0.027, 7.771, 4.205], [5.027, 1.489, 2.188], [8.448, 1.433, 10.466], [0.994, 5.34, 3.018], [7.114, 4.189, 0.479], [9.729, 7.033, 7.245], [5.012, 9.066, 6.467], [3.957, 0.658, 5.393], [5.422, 9.566, 3.761], [9.542, 0.738, 8.455], [0.145, 9.058, 1.565], [1.953, 6.636, 0.915], [5.12, 8.368, 10.206], [7.252, 5.444, 6.851], [7.086, 0.399, 4.362], [4.037, 10.712, 0.295], [6.76, 10.621, 1.356], [10.316, 1.506, 1.082], [5.84, 2.73, 5.433], [4.802, 3.434, 0.261], [1.399, 1.488, 2.793], [1.784, 3.591, 1.098], [9.423, 1.293, 5.793], [3.697, 4.382, 6.596], [8.602, 4.439, 9.535], [4.199, 2.042, 7.728], [1.439, 10.975, 6.062], [3.076, 1.475, 9.98], [3.186, 10.005, 8.348], [7.625, 8.588, 5.447], [0.91, 5.712, 9.158], [8.902, 6.153, 4.891], [9.666, 10.425, 11.025], [0.722, 10.386, 3.85], [3.644, 6.931, 7.722], [10.04, 6.93, 1.365], [8.616, 5.108, 2.186]], "Ta": [[0.647, 7.071, 2.425], [4.823, 5.567, 3.18], [0.02, 7.208, 8.514], [3.562, 7.518, 0.302], [8.778, 5.388, 0.184], [0.586, 9.156, 5.358], [7.923, 5.011, 3.877], [6.36, 9.89, 5.389], [0.225, 0.041, 2.029], [7.454, 1.674, 5.66], [1.128, 4.101, 10.422], [8.384, 0.58, 1.236], [6.884, 8.319, 9.782], [9.952, 8.503, 0.132], [10.307, 2.995, 5.775], [3.298, 8.629, 7.122], [4.068, 2.539, 5.992], [2.517, 10.722, 10.049], [4.907, 10.665, 1.909], [1.704, 3.501, 3.034]], "Ti": [[3.818, 5.13, 8.269], [8.076, 7.048, 6.48], [6.095, 2.913, 1.626], [11.005, 0.413, 7.242], [10.49, 0.95, 10.127], [7.526, 0.834, 8.905], [8.111, 4.207, 7.863], [5.626, 5.085, 10.694], [2.368, 0.573, 4.453], [4.486, 2.498, 9.558], [3.612, 8.624, 3.592]]}}, "structure_relaxed_by_dft": {"cubic_cell_side_angstrom": 10.998, "positions_angstrom": {"O": [[3.979, 6.915, 4.223], [6.956, 6.395, 10.55], [0.076, 3.374, 4.128], [0.853, 0.19, 8.852], [2.461, 8.78, 10.63], [2.381, 2.372, 4.83], [7.676, 2.123, 2.079], [9.776, 4.293, 7.001], [6.848, 0.23, 6.829], [6.375, 6.156, 4.185], [2.756, 3.972, 9.292], [8.357, 3.37, 4.864], [9.549, 6.868, 9.901], [2.611, 8.877, 5.121], [7.586, 2.478, 7.557], [10.426, 4.65, 0.216], [6.004, 1.551, 9.653], [1.18, 0.173, 0.302], [0.075, 8.732, 9.528], [7.113, 7.714, 8.035], [8.075, 8.524, 0.258], [3.975, 6.061, 10.137], [0.364, 2.712, 9.885], [6.123, 4.03, 3.057], [9.409, 10.776, 2.653], [1.193, 8.045, 7.051], [4.544, 8.594, 1.71], [3.469, 4.132, 3.485], [0.541, 2.152, 6.855], [5.362, 4.366, 8.896], [4.768, 5.979, 1.492], [7.225, 10.147, 9.323], [3.181, 10.461, 2.995], [10.205, 9.789, 6.397], [2.449, 7.752, 2.275], [0.246, 7.701, 4.048], [4.98, 1.522, 2.238], [8.478, 1.472, 10.469], [1.055, 5.263, 2.976], [7.079, 4.173, 0.477], [9.6, 7.062, 7.192], [4.947, 9.05, 6.431], [4.033, 0.621, 5.29], [5.365, 9.539, 3.743], [9.521, 0.776, 8.451], [0.246, 8.982, 1.549], [1.704, 6.249, 0.536], [5.039, 8.299, 10.245], [7.2, 5.407, 6.77], [7.02, 0.446, 4.349], [4.051, 10.716, 0.251], [6.748, 10.641, 1.312], [10.309, 1.551, 1.161], [5.823, 2.787, 5.401], [4.773, 3.423, 0.26], [1.443, 1.422, 2.806], [1.853, 3.544, 1.163], [9.39, 1.297, 5.773], [3.624, 4.349, 6.584], [8.515, 4.496, 9.481], [4.253, 2.008, 7.666], [1.459, 10.841, 6.081], [3.083, 1.462, 9.865], [3.127, 9.869, 8.33], [7.563, 8.628, 5.442], [0.861, 5.667, 8.979], [8.885, 6.239, 4.856], [9.748, 10.436, 0.085], [0.711, 10.326, 3.831], [3.599, 6.912, 7.677], [9.986, 6.909, 1.332], [8.539, 5.151, 2.203]], "Ta": [[0.682, 6.938, 2.295], [4.779, 5.505, 3.286], [10.95, 7.183, 8.45], [3.453, 7.468, 0.419], [8.702, 5.396, 0.209], [0.559, 9.093, 5.323], [7.896, 5.035, 3.916], [6.284, 9.923, 5.403], [0.233, 10.993, 2.009], [7.424, 1.718, 5.648], [1.202, 4.315, 10.525], [8.393, 0.616, 1.264], [6.8, 8.307, 9.784], [9.952, 8.508, 0.107], [10.297, 2.989, 5.767], [3.215, 8.575, 7.014], [4.047, 2.542, 5.951], [2.494, 10.69, 9.987], [4.904, 10.654, 1.862], [1.724, 3.396, 3.075]], "Ti": [[3.743, 5.122, 8.255], [7.948, 7.058, 6.443], [6.079, 2.902, 1.634], [10.934, 0.4, 7.243], [10.531, 1.121, 10.151], [7.552, 0.851, 8.894], [8.112, 4.222, 7.808], [5.546, 5.092, 10.682], [2.379, 0.472, 4.458], [4.5, 2.492, 9.512], [3.688, 8.578, 3.474]]}}, "run_times": ["melt and quench on the learned potential PET-MAD-S 1.6 (with VASP's single points, to correct its pressure), 5 runs (103 atoms): 6,076 to 8,350 s each on 4 vCPUs (AMD EPYC, Intel Xeon).", "r²SCAN+rVV10 relaxation in VASP, 6 runs (96 to 103 atoms): 1,388 to 2,783 s each on 16 vCPUs (AMD EPYC).", "r²SCAN response to a field in VASP, 4 runs (96 to 103 atoms): 1,227 to 3,080 s each on 16 vCPUs (AMD EPYC, Intel Xeon).", "r²SCAN+rVV10 force constants in VASP, 4 runs (96 to 103 atoms): 779 to 1,209 s each on 16 vCPUs (AMD EPYC).", "r²SCAN+rVV10 elastic constants in VASP, 6 runs (96 to 103 atoms): 949 to 2,578 s each on 16 vCPUs (AMD EPYC, Intel Xeon).", "HSE06 levels in VASP, 4 runs (96 to 103 atoms): 180 to 357 s each on 16 vCPUs (AMD EPYC, Intel Xeon).", "r²SCAN optical spectrum in VASP, 4 runs (96 to 103 atoms): 588 to 866 s each on 16 vCPUs (AMD EPYC, Intel Xeon).", "r²SCAN response to a field in VASP (again, by damped steps, as the Born charges had missed their sum rule) (103 atoms): 3,662 s on 16 vCPUs (AMD EPYC).", "melt and quench on the learned potential PET-MAD-S 1.6 (96 atoms): 4,130 s on 4 vCPUs (Intel Xeon)."]}